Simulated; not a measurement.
{"formula": "CsBaAsSe4", "space_group": "P2_1/m", "property": "Bader charges", "method": {"name": "r²SCAN+rVV10, with Bader's analysis of the density", "program": "our DFT code", "known_error": "In our tests on over 100 crystals, our DFT code's and VASP's mean charges of an element differed by 0.01 e in the median, and by about 0.3 e at most, in perchlorates, where our DFT code's match a calculation with all the electrons."}, "notes": ["Sites are numbered by element in the order of the structure's list, and are given only where an element's atoms differ by 0.05 e or more.", "A Bader charge is not an oxidation state: in a salt it's usually smaller, and in an alloy it also counts how the atoms share the space.", "Our own script averages the atoms' charges, and gives any maximum of the density on a bond between two like atoms of a non-metal or metalloid to those atoms.", "The remaining notes are on the crystal's structure and ground state.", "The gap in r²SCAN+rVV10 is typically 20 to 30% too narrow, by our tests."], "structure": {"cell": {"a": 6.868, "b": 7.229, "c": 10.091, "beta": 109.93}, "sites": [["Cs", "2e", 0.1868, 0.25, 0.4128], ["Ba", "2e", 0.2828, 0.25, 0.9646], ["As", "2e", 0.6728, 0.25, 0.791], ["Se", "2e", 0.841, 0.25, 0.0364], ["Se", "2e", 0.8972, 0.25, 0.6668], ["Se", "4f", 0.4627, 0.5093, 0.7439]], "relaxed_in": "r²SCAN+rVV10", "starting_structure": "a calculated one from the Alexandria database"}, "values": {"mean_charges_e": {"Cs": 0.82, "Ba": 1.47, "As": 0.65, "Se": -0.73}, "charges_of_unlike_sites_e": {"Se1": -0.8, "Se2": -0.7, "Se3": -0.72}, "mean_basin_volumes_Å3": {"Cs": 39.2, "Ba": 27.5, "As": 17.1, "Se": 37.9}}, "ground_state": {"method": "r²SCAN+rVV10", "program": "our DFT code", "energy_above_hull_meV_per_atom": 0, "magnetic_order": "none"}, "run_times": {"this_property": ["Our DFT code, r²SCAN+rVV10 single point with Bader charges (14 atoms, 90 k-points): 21 s on 16 vCPUs (Intel Xeon)."]}}